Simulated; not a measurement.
{"formula": "Cs5NpO5", "space_group": "C2/m", "property": "a calculation that gave no result", "of": {"calculation": "the spins' linear response", "settings": {"transition": "Néel", "functional": "r2SCAN"}}, "method": {"name": "the spins' linear response, for the crystal as relaxed in r²SCAN+U (U = 1 eV on Np)", "program": "dft"}, "notes": ["The remaining notes are on the crystal's structure and ground state.", "The ground state's moments on neptunium are the spins alone, without the orbital moments that spin–orbit coupling brings. The real moments on neptunium, and their order, may be quite different, or they may vanish.", "r²SCAN+U can choose the wrong magnetic order, or give one to a crystal that really has none."], "caution": "The crystal's structure or ground state is in some doubt; see the notes after the results.", "structure": {"cell": {"a": 15.311, "b": 4.508, "c": 10.156, "beta": 101.19}, "sites": [["Cs", "2a", 0, 0, 0], ["Cs", "4i", 0.3456, 0, 0.6437], ["Cs", "4i", 0.3649, 0, 0.2512], ["Np", "2c", 0, 0, 0.5], ["O", "2d", 0, 0.5, 0.5], ["O", "4i", -0.0061, 0, 0.6984], ["O", "4i", 0.1335, 0, 0.5487]], "relaxed_in": "r²SCAN+U (U = 1 eV on Np)", "starting_structure": "a guess, made by putting other elements into another crystal's structure, and relaxing or resizing it with learned potentials"}, "ground_state": {"method": "r²SCAN+U", "program": "dft", "energy_above_hull_meV_per_atom": 10, "magnetic_order": "antiferromagnetic"}, "notes_on_the_results": {"notes": ["The calculation in r²SCAN gave no ordering temperature. The response leaves out the U with which the crystal was relaxed. The response couldn't be completed, as happens where a moment dies on the finer mesh or the state is unstable, so there are no values.", "The remaining notes are on the crystal's structure and ground state.", "The crystal comes out as a metal with its U, which suits insulators: a U favours moments, and an order of charges or orbitals that would open a gap can be missed."]}, "run_times": {"this_calculation": ["r²SCAN single point (22 atoms, 24 k-points, spin-polarised, light settings): 50 s on 16 vCPUs (Intel Xeon).", "r²SCAN single point with exchange couplings, stopped by an error (22 atoms, 144 k-points, spin-polarised): 15 min on 32 vCPUs (Intel Xeon).", "Together these used 8.1 vCPU-hours."]}}